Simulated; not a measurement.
{"formula": "C14H10N6S4Zn", "space_group": "P2_12_12", "property": "point defect", "of": {"defect": "Si on N's site", "site": ["N", "4c", 0.1705, 0.2893, 0.9375]}, "method": {"name": "DD-RSH-CAM supercell at one k-point, with the atoms held where r²SCAN+rVV10 left them after a search in PBEsol, and corrected for its size", "program": "VASP 6.6.1, with our DFT code for the band gap and the permittivities, and pydefect 0.10.1 for the correction", "known_error": "Four deep acceptors' levels were 0.4 to 1.2 eV deeper than measured."}, "notes": ["Charges from +1 to −1 were calculated, in a supercell of 140 atoms whose images lie 10.8 Å apart. There, at one mean-value k-point, away from Γ, VASP relaxed 13 defect structures with PBEsol, and then, with r²SCAN+rVV10, the best at each charge that the defect held. A relaxation stops, often at its first step in the second functional, once it is predicted to gain under 4 meV more in the first or 8 meV in the second, and that gain is counted. One that runs out of steps may have up to 50 meV left. The size correction (after Kumagai and Oba) uses a static permittivity of 5.1 to 5.4 by axis. Of three sites it is on the one that is lowest at a charge of −1, by 1.49 and 1.60 eV in PBEsol. Its other charges were started only there, and on another site its levels may differ.", "Only the nearest neighbours are listed, so longer bonds may be left out."], "caution": "Some of these results are doubtful; see the notes after them.", "values": {"host_band_gap_eV": 4.25, "stable_charges": null, "transition_levels": [{"charges": "+1/-1", "above_valence_band_eV": null, "below_conduction_band_eV": null}]}, "structure": {"cell": {"a": 12.85, "b": 12.652, "c": 5.391}, "sites": [["Zn", "2a", 0, 0, 0.1842], ["C", "4c", 0.0343, 0.3807, 0.132], ["C", "4c", 0.0365, 0.4551, 0.9413], ["C", "4c", 0.0817, 0.8233, 0.8363], ["C", "4c", 0.1022, 0.2967, 0.1247], ["C", "4c", 0.109, 0.4448, 0.7505], ["C", "4c", 0.17, 0.0547, 0.5684], ["C", "4c", 0.1766, 0.3604, 0.7536], ["N", "4c", 0.047, 0.8834, 0.9802], ["N", "4c", 0.1107, 0.0511, 0.4029], ["N", "4c", 0.1705, 0.2893, 0.9375], ["H", "4c", 0.0225, 0.6151, 0.2801], ["H", "4c", 0.1033, 0.2334, 0.2596], ["H", "4c", 0.1153, 0.5029, 0.6039], ["H", "4c", 0.217, 0.2228, 0.9279], ["H", "4c", 0.2362, 0.3465, 0.6144], ["S", "4c", 0.1294, 0.7381, 0.6433], ["S", "4c", 0.2468, 0.5581, 0.206]], "relaxed_in": "r²SCAN+rVV10", "starting_structure": "a measured one from the Crystallography Open Database"}, "ground_state": {"method": "r²SCAN+rVV10", "program": "our DFT code", "energy_above_hull_meV_per_atom": 227, "magnetic_order": "none"}, "notes_on_the_results": {"notes": ["VASP then ran DD-RSH-CAM on two of the defect's structures and on the perfect cell, with the atoms held. Those are the states that were stable in r²SCAN or might become so, and the hybrid hasn't tested any other charge. The valence-band top is the perfect cell's highest level, moved by r²SCAN's step from its k-point to the true top, and the gap of 4.2 eV is DD-RSH-CAM's by our DFT code. DD-RSH-CAM's share of exact exchange falls from 100% at short range to 32% at long range, which is the inverse of the crystal's electronic permittivity, and is half way between at 0.4 Å.", "The study in r²SCAN has these doubts. At a charge of −1, but for the move of the conduction-band bottom to HSE06's, electrons are bound hardly more deeply than in the perfect crystal, if at all, and may lie on the host. So that charge isn't counted. Whether a charge more negative than +1 is stable isn't known, since that turns on an energy that this method can't give. The hybrid ran only on its structures, so a level beside a charge of −1 isn't settled here either.", "As the Fermi level rises through the gap, the defect's charge seems to go from +1 to −1. (+1/−1) isn't settled: at a charge of 0, the search for a trapped electron found only one that has at most a quarter of its orbital on any one atom, and whose depth this method can't give. Whatever that state's energy, the charges +1 and −1 cross 3.33 eV above the valence-band top and 0.92 eV below the conduction-band bottom, so the donor level is at least that deep. The charge of −1 may not be stable at all, since the state at a charge of 0 may lie lower.", "Counting from the valence-band top, the study from r²SCAN+rVV10's energies, in HSE06's gap of 2.6 eV, has (+1/−1) unsettled at 2.17 eV. Not all of that study's levels are settled.", "At a charge of −1, it has 1 H at 1.46 Å and 1 C at 1.78 Å, where N had 1 H at 1.03 Å and 1 C at 1.34 Å, and lies 0.9 Å off the site, and 2 H atoms have moved 1.3 to 1.4 Å away from the defect's site. At a charge of +1, it has 1 N at 1.79 Å and 2 C at 1.83 Å, where N had 1 H at 1.03 Å and 2 C at 1.34 Å (of which 1 H is now 2.41 Å away), and lies 1.0 Å off the site, and one H atom has moved 2.4 Å off its site.", "At a charge of +1, DD-RSH-CAM leaves a force of 1.3 eV/Å, net of any in the perfect cell, on an atom, so that state might gain up to some tenths of an eV by relaxing.", "The remaining notes are on the crystal's structure and ground state.", "In our tests on crystals of molecules, so narrow a gap in r²SCAN+rVV10 was typically 25 to 40% narrower than HSE06's, which may itself be too narrow."]}, "run_times": {"this_property": ["Our DFT code, r²SCAN DFPT permittivity and Born charges with their ground state (70 atoms, 24 k-points, further k-points of its own for the field's response): 94 s on 16 vCPUs (Intel Xeon).", "Our DFT code, RPA@r²SCAN dielectric matrix at one q-point with its ground state (70 atoms, 2 k-points, 3,656 empty bands, 100 eV screening cutoff): 12 min on 16 vCPUs (Intel Xeon).", "Our DFT code, DD-RSH-CAM single point (70 atoms, 8 k-points): 4.0 min on 32 vCPUs (Intel Xeon).", "Our DFT code, DD-RSH-CAM's screened stand-in single point with band energies (70 atoms, 8 k-points, bands at 1 k-point): 5.9 min on 32 vCPUs (Intel Xeon).", "Our DFT code, r²SCAN single point, 2 runs (70 atoms): 8 s (12 k-points) and 15 s (40 k-points) on 16 vCPUs (AMD EPYC).", "Our DFT code, r²SCAN single point with band energies, 3 runs (70 atoms): from 13 s (12 k-points, bands at 17 k-points) to 38 s (12 k-points, bands at 52 k-points) on 16 vCPUs (AMD EPYC), summing to 68 s.", "Our DFT code, HSE06 single point with band energies (70 atoms, 8 k-points, bands at 1 k-point): 3.1 min on 32 vCPUs (Intel Xeon).", "Our DFT code, r²SCAN DFPT Γ-point phonons, permittivity and Born charges with their ground state (70 atoms, 24 k-points, further k-points of its own for the field's response): 5.0 min on 16 vCPUs (AMD EPYC).", "pydefect, finite-size charge corrections, 19 runs: 2 to 6 s each on 4 vCPUs, summing to 55 s.", "Its runs, timed or not, include those on the perfect crystal, and the semilocal search for the defect's structures."]}}